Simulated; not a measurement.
{"formula": "LaRh2SnSb", "space_group": "P4/nmm", "property": "electric field gradients and quadrupole couplings", "method": {"name": "r²SCAN", "program": "dft", "known_error": "In our tests on 74 crystals, none a known magnet or with a U, 83 quadrupole couplings lay typically 10% from the measured ones, but small ones can be far off, and in four salts with nearly degenerate d orbitals Fe's Mössbauer splittings were mostly 1.6 to 3 times too large."}, "notes": ["The gradients are for atoms at rest. Vzz is the tensor's principal value of largest size. A coupling is the size of eQVzz/h, for the isotope's tabulated quadrupole moment Q (Stone, IAEA, INDC(NDS)-0833, 2021). A site's number counts its element's sites in the structure's order.", "Spin–orbit coupling is left out, which can move the gradients at and beside Sn and Sb. In our tests it moved some heavy elements' by next to nothing, and Bi's in Bi₂Se₃ by over half.", "The gradients are those of the magnetic state, whose order, uneven filling of the orbitals or slight distortion can give a site a gradient or an asymmetry that the structure's symmetry forbids. Where it makes a site's atoms differ, the largest is given. An NQR line leaves out the hyperfine field of that order, which would split it.", "The remaining notes are on the crystal's structure and ground state.", "The magnetic orders were compared without spin–orbit coupling, which is strong on Rh, and can change which is lowest."], "caution": "Some of these results are doubtful; see the notes after them.", "values": {"sites": {"La": {"Vzz_1e21_V_per_m2": 4.08, "asymmetry": 0.0, "isotope": "139La", "quadrupole_coupling_size_MHz": 20.3, "highest_NQR_line_MHz": 4.35}, "Rh1": {"Vzz_1e21_V_per_m2": -2.68, "asymmetry": 0.0}, "Rh2": {"Vzz_1e21_V_per_m2": null}, "Sn": {"Vzz_1e21_V_per_m2": -10.1, "asymmetry": 0.0}, "Sb": {"Vzz_1e21_V_per_m2": -4.11, "asymmetry": 0.0, "Vzz_axis": "along c (towards a neighbouring Rh)", "isotope": "121Sb", "quadrupole_coupling_size_MHz": 54.0, "highest_NQR_line_MHz": 16.2}}}, "structure": {"origin_choice": 2, "cell": {"a": 4.477, "c": 10.82}, "sites": [["La", "2c", 0.25, 0.25, 0.2501], ["Rh", "2a", 0.75, 0.25, 0], ["Rh", "2c", 0.25, 0.25, 0.6328], ["Sn", "2b", 0.75, 0.25, 0.5], ["Sb", "2c", 0.25, 0.25, 0.8699]], "relaxed_in": "r²SCAN", "starting_structure": "a calculated one from the Open Quantum Materials Database"}, "ground_state": {"method": "r²SCAN", "program": "dft", "energy_above_hull_meV_per_atom": 0, "magnetic_order": "antiferromagnetic", "kind_of_order_is_decided_in_this_method": false}, "notes_on_the_results": {"notes": ["In 10²¹ V/m², Vzz comes out as −0.34 (asymmetry 0.00) at Rh2. That isn't given as a value, since it changes much with the k-points.", "At Sb, a coarser mesh of k-points changes the gradient by 5%.", "By Löwdin's projections, Sb's p orbital along the axis of Vzz holds 1.14 electrons, and the two across it 1.15 each on average. These counts move charge from anions to cations, so they compare only between sites with like neighbours, and to about 0.03 electron. In our tests an imbalance of under 0.2 electron followed the gradient poorly.", "At La, Rh1 and Sn, a coarser mesh of k-points may change the gradient by up to a quarter, or by 0.04 × 10²¹ V/m² where it is small.", "The remaining notes are on the crystal's structure and ground state.", "The magnetic order is undecided, since the lowest states are too close to rank with confidence. DFT often gives a metal weak moments that the real one lacks, so this one's may not be real."]}, "run_times": {"this_property": ["r²SCAN single point with electric field gradients, 2 runs (20 atoms, spin-polarised): 40 s (256 k-points) and 72 s (400 k-points) on 16 vCPUs (AMD EPYC).", "r²SCAN single point (20 atoms, 256 k-points, spin-polarised): 54 s on 16 vCPUs (AMD EPYC).", "Together these used 44 vCPU-minutes."]}}